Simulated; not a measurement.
{"formula": "Cu2AlBSe4", "space_group": "I-4", "property": "point defect", "of": {"defect": "Si on Al's site"}, "method": {"name": "HSE06 supercell at one k-point, with the atoms held where r²SCAN left them after a search in PBEsol, and corrected for its size", "program": "VASP 6.6.1, with our DFT code for the band gap and the permittivities, and pydefect 0.10.1 for the correction"}, "notes": ["Only the nearest neighbours are listed, so longer bonds may be left out.", "The remaining notes are on the crystal's structure and ground state.", "r²SCAN puts Cu's and Ag's filled d levels too high, so such a compound's gap is typically 0.6 to 1.1 eV too narrow, and can close."], "caution": "Some of these results are doubtful; see the notes after them.", "structure": {"cell": {"a": 5.424, "c": 10.442}, "sites": [["Cu", "2a", 0, 0, 0], ["Cu", "2c", 0, 0.5, 0.25], ["Al", "2b", 0, 0, 0.5], ["B", "2d", 0, 0.5, 0.75], ["Se", "8g", 0.222, 0.2754, 0.8645]], "relaxed_in": "r²SCAN", "starting_structure": "a calculated one from the Open Quantum Materials Database"}, "values": {"host_band_gap_eV": 2.64, "stable_charges": [1, -1], "transition_levels": [{"charges": "+1/-1", "above_valence_band_eV": 1.7, "below_conduction_band_eV": 0.93}]}, "ground_state": {"method": "r²SCAN", "program": "our DFT code", "energy_above_hull_meV_per_atom": 35, "magnetic_order": "none"}, "notes_on_the_results": {"notes": ["Charges from +1 to −3 were calculated, in a supercell of 48 atoms whose images lie 10.0 Å apart. There, at one mean-value k-point, away from Γ, VASP relaxed 20 defect structures with PBEsol, and then, with r²SCAN, the best at each charge that the defect held. A relaxation stops, often at its first step in the second functional, once it is predicted to gain under 4 meV more in the first or 8 meV in the second, and that gain is counted. One that runs out of steps may have up to 50 meV left. The size correction (after Kumagai and Oba) uses a static permittivity of 9.5.", "VASP then ran HSE06 on five of the defect's structures and on the perfect cell, with the atoms held. Those are the states that were stable in r²SCAN or might become so, and the hybrid hasn't tested any other charge. The valence-band top is the perfect cell's highest level, moved by r²SCAN's step from its k-point to the true top, and the gap of 2.6 eV is HSE06's by our DFT code.", "As the Fermi level rises through the gap, the defect's charge goes from +1 to −1. (+1/−1) lies 1.70 eV above the valence-band top and 0.93 eV below the conduction-band bottom. It takes more than one electron at once (negative U), and there the charge 0 lies 0.16 eV higher.", "Counting from the valence-band top, the study from r²SCAN's energies, in the same gap, has (+1/−1) at 1.64 eV; (−1/−3) at 2.56 eV.", "At a charge of +1, it has 4 Se at 2.34 Å, where Al had 4 Se at 2.40 Å. At a charge of −1, it has 2 Cu at 2.40 to 2.53 Å and 3 Se at 2.45 Å, where Al had 4 Se at 2.40 Å (of which 1 Se is now 3.74 Å away), and lies 1.5 Å off the site.", "HSE06 often makes so wide a gap too narrow, by a few tenths of an eV or, in the widest, by over 2 eV, so levels may lie further from one edge or both than is given, and one just inside the true gap may be missed."], "on_the_method": {"known_error": "Twenty donors' levels were 0.13 eV from measured ones on average, but the eight deeper than 0.1 eV were 0.3 off and the worst 1.2."}}, "run_times": {"this_property": ["Our DFT code, r²SCAN single point (8 atoms, 75 k-points): 7 s on 4 vCPUs (AMD EPYC).", "Our DFT code, HSE06 single point with band energies (8 atoms, 75 k-points, bands at 3 k-points): 53 s on 16 vCPUs (AMD EPYC).", "Our DFT code, r²SCAN single point with band energies (8 atoms, 128 k-points, bands at 4 k-points): 8 s on 4 vCPUs (AMD EPYC).", "Our DFT code, r²SCAN DFPT Γ-point phonons, permittivity and Born charges with their ground state (8 atoms, 5×5×5 k-mesh, further k-points of its own for the field's response): 35 s on 16 vCPUs (AMD EPYC).", "pydefect, finite-size charge corrections, 25 runs: 2 to 3 s each on 4 vCPUs (AMD EPYC), summing to 52 s.", "Its runs, timed or not, include those on the perfect crystal, and the semilocal search for the defect's structures."]}}